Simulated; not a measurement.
{"material": "amorphous Zn₆₅In₃₅ oxide", "nominal_atomic_percent": {"In": 16.09, "O": 54.02, "Zn": 29.89}, "how_its_cells_were_made": "The learned potential PET-MAD-S 1.6 cooled 6 melts of about 100 atoms (starting temperature 2900 to 3200 K) at 65 to 190 K/ps, with its pressure corrected to DFT's, to 45% of their starting temperature, and then to 300 K in a few ps. VASP, in r²SCAN+rVV10 without spin, then relaxed each glass's atoms and volume at 0 K. Springs kept the hot anions from pairing. So fast a quench leaves more disorder than a real glass has, and the composition may really crystallise or unmix.", "cell": "Number 4 of 6. One cell's values scatter about the glass's.", "atoms_in_the_cell": {"In": 16, "O": 53, "Zn": 29}, "structure": {"method": "A learned potential's quench, last relaxed in r²SCAN+rVV10 by our DFT code.", "cubic_cell_side_angstrom": 10.709, "positions_angstrom": {"In": [[1.88, 7.11, 7.29], [0.62, 9.15, 4.53], [10.63, 1.3, 6.06], [9.13, 3.6, 0.81], [2.89, 3.5, 1.6], [5.07, 7.48, 7.94], [5.96, 2.58, 1.0], [8.66, 1.2, 3.4], [0.77, 2.08, 9.17], [7.94, 7.93, 2.67], [2.92, 1.2, 4.47], [6.76, 4.31, 8.65], [2.74, 4.73, 9.25], [4.6, 4.46, 6.14], [4.32, 8.3, 4.64], [7.87, 9.27, 5.78]], "O": [[0.72, 5.82, 8.67], [1.74, 4.71, 2.91], [6.23, 9.85, 6.77], [0.87, 10.06, 2.62], [4.16, 2.26, 10.69], [4.85, 3.69, 2.46], [5.66, 6.2, 6.48], [6.75, 1.11, 4.48], [6.72, 4.18, 5.0], [9.6, 2.85, 9.64], [1.65, 10.64, 5.76], [8.43, 4.84, 7.44], [6.8, 6.44, 8.92], [5.18, 8.67, 9.59], [2.39, 2.93, 8.12], [2.59, 5.33, 6.08], [8.15, 7.19, 5.47], [7.51, 0.02, 9.65], [10.19, 0.54, 8.0], [8.52, 10.24, 2.18], [4.05, 10.25, 4.05], [3.05, 9.39, 0.62], [7.13, 2.3, 7.52], [2.74, 1.57, 2.38], [7.18, 3.69, 10.54], [3.6, 8.31, 6.59], [10.26, 2.33, 2.18], [9.32, 2.48, 4.88], [1.66, 3.79, 10.69], [4.68, 6.18, 0.58], [1.63, 7.04, 0.96], [6.47, 8.78, 3.97], [10.32, 8.69, 10.46], [7.51, 8.31, 0.64], [1.4, 2.51, 4.93], [5.64, 0.53, 1.54], [1.58, 9.05, 8.29], [9.53, 10.33, 5.04], [7.09, 6.04, 2.82], [9.77, 5.55, 0.77], [4.73, 4.05, 8.25], [4.43, 2.46, 5.43], [10.01, 7.79, 3.09], [9.87, 5.07, 3.82], [4.53, 6.27, 4.03], [8.73, 8.55, 7.81], [7.65, 2.87, 2.36], [0.28, 7.72, 6.07], [3.31, 6.65, 8.85], [10.67, 3.11, 7.21], [2.28, 7.87, 3.91], [4.35, 0.55, 7.86], [1.38, 0.73, 10.57]], "Zn": [[10.48, 9.31, 7.74], [0.93, 1.08, 1.7], [0.24, 3.46, 3.71], [10.15, 9.25, 1.59], [1.61, 3.72, 6.45], [3.45, 7.56, 10.67], [5.22, 5.66, 2.3], [5.86, 10.25, 8.69], [0.19, 6.72, 10.35], [4.1, 2.19, 8.74], [8.48, 1.43, 8.68], [2.93, 10.09, 7.22], [6.56, 6.23, 4.78], [2.58, 5.91, 4.12], [10.04, 4.49, 8.41], [6.2, 7.15, 10.62], [3.67, 0.49, 0.87], [2.17, 8.56, 2.11], [8.09, 4.47, 3.45], [9.91, 6.59, 4.92], [8.09, 6.75, 7.44], [5.84, 1.11, 6.39], [0.31, 6.0, 2.21], [8.51, 8.94, 9.7], [1.43, 9.56, 10.15], [5.8, 10.55, 3.36], [8.16, 3.35, 6.15], [5.81, 2.78, 3.96], [7.1, 10.28, 0.79]]}}, "density": {"method": "The volume that VASP's r²SCAN+rVV10 gave after the learned potential's quench.", "known_error": "It was 4% from the measured density (root mean square) in 45 oxide glasses and dense films.", "g_per_cm3": 6.19}, "thermal_conductivity": {"method": "Calculated by the harmonic theory of Allen and Feldman, in r²SCAN+rVV10 without spin, by our plane-wave PAW DFT code. That relaxed the cell's atoms again at its volume, to 0.003 eV/Å, and found its force constants by perturbation theory, at 500 eV and Γ. They were interpolated to 4×4×4 wavevectors, with the long-ranged forces of the Born charges. A mode's diffusivity sums its couplings to the others by the heat flux, and we gave that sum's delta function a Gaussian's standard deviation of 0.95 meV, which is four spacings of the lower half of the modes. The modes have Bose–Einstein statistics, and the structure is frozen at every temperature. Anharmonicity, the long free paths of sound waves, any electrons' heat and a film's interfaces are left out.", "known_error": "It usually reads low, and it failed its check on films. For about 55 bulk oxide glasses at room temperature, it gave a median 0.8 of the measured value, and 0.65 to 1.1 for eight in ten. About a quarter of those were measured as diffusivities, which we multiplied by our own heat capacities. For 19 oxide and nitride films the median was 0.8 too, but that range was 0.5 to 1.6, and it predicted the changes between one laboratory's films no better than assuming none. In–Zn and In–Ga–Zn oxides read 0.45 to 0.75, and no oxide of Hf or Zr could be checked. Other temperatures are nearly unchecked, and the cold values can be much lower still, as Si₃N₄'s was at 100 K.", "at_300_k_w_per_m_k": 0.775, "along_x_y_and_z_at_300_k_w_per_m_k": [0.747, 0.781, 0.796], "by_temperature_w_per_m_k": {"100 K": 0.466, "150 K": 0.594, "200 K": 0.679, "250 K": 0.736, "300 K": 0.775, "400 K": 0.82, "500 K": 0.844, "600 K": 0.858}}, "dielectric_response": {"method": "Perturbation theory in r²SCAN+rVV10 by our DFT code, on a shifted 2×2×2 mesh, with the ions' part from the harmonic modes at Γ. One soft mode can dominate that part in a cell.", "known_error": "These weren't themselves checked against measurements. In 356 oxide cells both constants were a median 2% above those of a method in VASP, whose static constant erred by about 25% against measured oxides. That one was 1.6 to 1.8 times too high for five of nine films with much La or Zr, and only 0.4 to 0.6 of the four highest measured constants, those of Nb₂O₅, SrTa₂O₆, LaLuO₃ and a bismuth borate.", "electronic_dielectric_constant": 4.57, "static_dielectric_constant": 14.6, "mean_born_charges_e": {"In": 3.19, "O": -2.12, "Zn": 2.11}}, "notes_on_the_results": {"remarks": ["1 of the 6 melts showed Bragg peaks at first, and ended amorphous only when cooled again, faster."]}, "run_times": ["r²SCAN+rVV10 relaxation, perturbation theory with a field and Allen–Feldman sums in our DFT code (98 atoms): 682 s on 16 vCPUs (AMD EPYC)."]}